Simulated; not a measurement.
{"formula": "Cs3Sr2Br2Cl5", "space_group": "I4/mmm", "property": "relaxed structure and formation energy", "method": {"name": "r²SCAN+rVV10", "program": "dft"}, "notes": ["A learned potential took the relaxation's first steps, and DFT finished it. No distortion of lower symmetry was looked for, except any that an order of spins or orbitals brings, so the crystal may be unstable against one.", "The hull is built from a list of measured and predicted phases of these elements, in the same method. Most of those were relaxed by a learned potential and then loosely by DFT, which in a few left the potential's cell as it was.", "A label such as Cs1 counts that element's sites, in the structure's order.", "The formation energy is relative to bcc Cs, fcc Sr (ferromagnetic in r²SCAN+rVV10, unlike the real metal; the moments lower that metal by about 8 meV per Sr atom), solid Br₂ and Cl₂ molecules.", "Our list of phases has no other structure of this formula, so none was compared.", "The gap of a halide in r²SCAN+rVV10 is typically 25 to 35% too narrow, by our tests."], "values": {"formation_energy_eV_per_atom": -2.523, "energy_above_hull_meV_per_atom": 34, "cohesive_energy_eV_per_atom": 3.83, "band_gap_eV": 5.22, "gap_is_direct": false, "least_direct_gap_eV": 5.25, "density_g_per_cm3": 3.31, "volume_Å3_per_atom": 38.05, "magnetic_order": "none", "dimensions_of_bonding": 3, "is_polar": false, "nearest_neighbours_Å": {"Sr–Cl": 2.8, "Sr–Br": 2.98, "Cs–Br": 3.53, "Cs–Cl": 3.75}, "neighbours": {"Cs1": "12 Cl (8 at 3.90 and 4 at 3.96 Å) [CsCl₁₂ cuboctahedron]", "Cs2": "5 Br (1 at 3.53 and 4 at 4.01 Å) and 4 Cl at 3.75 Å", "Sr": "5 Cl (4 at 2.80 and 1 at 2.83 Å) and 1 Br at 2.98 Å [SrCl₅Br octahedron]", "Br": "1 Sr at 2.98 Å and 5 Cs (1 at 3.53 and 4 at 4.01 Å)", "Cl1": "2 Sr at 2.83 Å (180° apart) and 4 Cs at 3.96 Å", "Cl2": "2 Sr at 2.80 Å (175° apart) and 4 Cs (2 at 3.75 and 2 at 3.90 Å)"}, "lowest_mixture_of_other_formulas": [{"formula": "CsSr2Cl5", "space_group": "P2_1/c", "share_of_atoms": 0.667, "formation_energy_eV_per_atom": -2.806, "structure_is_by_analogy": true}, {"formula": "CsBr", "space_group": "Pm-3m", "share_of_atoms": 0.333, "formation_energy_eV_per_atom": -2.06, "structure_is_from": "the Materials Project"}], "energy_above_that_mixture_meV_per_atom": 34}, "structure": {"cell": {"a": 5.602, "c": 29.102}, "sites": [["Cs", "2a", 0, 0, 0], ["Cs", "4e", 0, 0, 0.1788], ["Sr", "4e", 0, 0, 0.4027], ["Br", "4e", 0, 0, 0.3002], ["Cl", "2b", 0, 0, 0.5], ["Cl", "8g", 0, 0.5, 0.0931]], "relaxed_in": "r²SCAN+rVV10", "before_relaxation": {"source": "a calculated one from the Alexandria database", "space_group": "I4/mmm", "cell": {"a": 5.714, "c": 29.81}, "sites": [["Cs", "2a", 0, 0, 0], ["Cs", "4e", 0, 0, 0.1807], ["Sr", "4e", 0, 0, 0.4034], ["Br", "4e", 0, 0, 0.3016], ["Cl", "2b", 0, 0, 0.5], ["Cl", "8g", 0, 0.5, 0.0942]]}}, "notes_on_the_results": {"notes": ["Through its 1 Br and 5 Cl, Sr shares corners with 5 Sr (Sr–Cl–Sr 175 to 180°). That count leaves out Cs.", "No moments survive from a start with parallel spins.", "The band gap is indirect, from the zone-boundary point k = (0.5, 0.5, 0) to Γ. The least direct gap lies at Γ. Here k is in the reciprocal axes of the conventional cell."], "on_the_method": {"known_error": "On compounds with a large volume per atom in our tests, it missed measured formation enthalpies by 0.06 eV per atom and volumes by 1.7% on average. Its competing phases and elements may have used any of our builds. Put on one zero, their energies agreed within 0.13 meV per atom in nine of ten, but about one magnetic run in fifty ended in another state."}}, "run_times": {"relaxation_and_ground_state": ["The learned potential PET-MAD, first guess at the structure, which DFT may not use (12 atoms): 12 s on 4 vCPUs (AMD EPYC).", "r²SCAN+rVV10 single point (12 atoms, 25 k-points, spin-polarised): 22 s on 4 vCPUs (Intel Xeon).", "r²SCAN+rVV10 relaxation (12 atoms, 25 k-points, 7 steps): 25 s on 4 vCPUs (Intel Xeon).", "r²SCAN+rVV10 relaxation (12 atoms, 100 k-points, 2 steps): 6 s on 16 vCPUs (AMD EPYC).", "r²SCAN+rVV10 single point with band energies (12 atoms, 25 k-points, bands at 30 k-points): 6 s on 16 vCPUs (AMD EPYC).", "r²SCAN+rVV10 single point with band energies (12 atoms, 25 k-points, bands at 10 k-points): 14 s on 4 vCPUs (Intel Xeon).", "Together these used 8.1 vCPU-minutes."]}}